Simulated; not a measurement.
{"formula": "YInGa2Br6", "space_group": "R3", "property": "effective masses", "method": {"name": "r²SCAN+rVV10 without spin–orbit coupling or phonons, as the bare bands' conductivity masses, averaged over each edge's carriers at 300 K", "program": "The DFT code and BoltzTraP2 26.3.1", "known_error": "In our tests against HSE06 with spin–orbit coupling, r²SCAN's mean masses were 8% off for the electrons of 12 semiconductors and 13% off for the holes of nine, which were mostly too light."}, "notes": ["A carrier's mass is the harmonic mean over directions.", "The distance to the next band is the least at one k-point, among the states within 0.1 eV of the edge.", "Spin–orbit coupling on its heavy atoms can change the masses markedly.", "Coordinates of k are in the reciprocal axes of the conventional cell.", "The remaining notes are on the crystal's structure and ground state.", "The gap of a halide in r²SCAN+rVV10 is typically 25 to 35% too narrow, by our tests."], "structure": {"cell": {"a": 7.767, "c": 19.821}, "sites": [["Y", "3a", 0, 0, 0], ["In", "3a", 0, 0, 0.4841], ["Ga", "3a", 0, 0, 0.1997], ["Ga", "3a", 0, 0, 0.6831], ["Br", "9b", 0.0487, 0.351, 0.5915], ["Br", "9b", 0.0655, 0.6939, 0.7566]], "relaxed_in": "r²SCAN+rVV10", "starting_structure": "a calculated one from the Alexandria database"}, "values": {"electron_mass_mₑ": 2.0, "electron_masses_by_direction_mₑ": {"in the ab plane": 2.4, "along c": 1.5}, "electron_density_of_states_mass_mₑ": 5.2, "effective_density_of_conduction_states_at_300_K_per_cm3": 2.9e+20, "conduction_bottom_at": "zone-boundary point k = (0.5, 0, 0.5)", "distance_to_the_next_conduction_band_eV": 0.09, "hole_mass_mₑ": 1.2, "hole_masses_by_direction_mₑ": {"in the ab plane": 0.87, "along c": 8.0}, "hole_density_of_states_mass_mₑ": 1.6, "effective_density_of_valence_states_at_300_K_per_cm3": 5e+19, "valence_top_at": "Γ", "distance_to_the_next_valence_band_eV": 0.25}, "ground_state": {"method": "r²SCAN+rVV10", "program": "dft", "energy_above_hull_meV_per_atom": 111, "magnetic_order": "none"}, "run_times": {"this_property": ["r²SCAN+rVV10 single point with band energies, 2 runs (10 atoms, 3×3×3 k-mesh): 6 s (bands at 1 k-point) and 31 s (bands at 30 k-points) on 4 vCPUs (Intel Xeon).", "r²SCAN+rVV10 single point with band energies, 4 runs (10 atoms, 3×3×3 k-mesh): from 13 s (bands at 232 k-points) to 37 s (bands at 320 k-points) on 16 vCPUs, summing to 99 s.", "BoltzTraP2, band interpolation and Boltzmann transport (10 atoms, 6 bands, 486 irreducible k-points): 7 s on 4 vCPUs (AMD EPYC).", "Together these used 29 vCPU-minutes."]}}